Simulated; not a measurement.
{"formula": "Cr3(PO4)4", "space_group": "Cccm", "property": "Bader charges", "method": {"name": "r²SCAN+U+rVV10 (U = 1 eV on Cr), with Bader's analysis of the density", "program": "our DFT code", "known_error": "In our tests on over 100 crystals, our DFT code's and VASP's mean charges of an element differed by 0.01 e in the median, and by about 0.3 e at most, in perchlorates, where our DFT code's match a calculation with all the electrons."}, "notes": ["Sites are numbered by element in the order of the structure's list, and are given only where an element's atoms differ by 0.05 e or more.", "A Bader charge is not an oxidation state: in a salt it's usually smaller, and in an alloy it also counts how the atoms share the space.", "Our own script averages the atoms' charges, and gives any maximum of the density on a bond between two like atoms of a non-metal or metalloid to those atoms.", "Electrons between the atoms, as in an electride, count as an atom's unless the density has a maximum there.", "The remaining notes are on the crystal's structure and ground state.", "r²SCAN+U+rVV10 can choose the wrong magnetic order, or give one to a crystal that really has none."], "caution": "The crystal's structure or ground state is in some doubt; see the notes after the results.", "values": {"mean_charges_e": {"Cr": 2.09, "P": 3.87, "O": -1.36}, "charges_of_unlike_sites_e": {"Cr1": 2.01, "Cr2": 2.13, "O1": -1.43, "O2": -1.22, "O3": -1.25, "O4": -1.41, "O5": -1.45}, "mean_basin_volumes_Å3": {"Cr": 7.2, "P": 2.8, "O": 15.1}}, "structure": {"cell": {"a": 6.266, "b": 18.852, "c": 10.541}, "sites": [["Cr", "4e", 0.25, 0.25, 0], ["Cr", "8h", 0, 0.1537, 0.25], ["P", "8h", 0, 0.2987, 0.25], ["P", "8l", 0.1643, 0.0863, 0], ["O", "8l", 0.1886, 0.3486, 0], ["O", "8l", 0.234, 0.4848, 0], ["O", "16m", 0.0137, 0.0937, 0.1173], ["O", "16m", 0.0358, 0.2415, 0.1406], ["O", "16m", 0.1942, 0.3431, 0.2746]], "relaxed_in": "r²SCAN+U+rVV10 (U = 1 eV on Cr)", "starting_structure": "a calculated one from the Alexandria database"}, "ground_state": {"method": "r²SCAN+U+rVV10", "program": "our DFT code", "energy_above_hull_meV_per_atom": 141, "magnetic_order": "ferromagnetic", "kind_of_order_is_decided_in_this_method": false}, "notes_on_the_results": {"notes": ["The basins leave out 12% of the cell, where the density is under 0.001 electrons per bohr³.", "The remaining notes are on the crystal's structure and ground state.", "The crystal's relaxation began in space group C2/c with 46 atoms in the primitive cell, and ended within 0.03 Å of the higher symmetry of space group Cccm.", "The magnetic order is undecided, since the lowest states are too close to rank with confidence.", "The ground state's Fermi level lies about 0.9 eV below a gap of about 1.7 eV, with 6 holes between them for every 46 atoms.", "The crystal comes out as a metal with its U, which suits insulators: a U favours moments, and an order of charges or orbitals that would open a gap can be missed."]}, "run_times": {"this_property": ["Our DFT code, r²SCAN+U+rVV10 single point with Bader charges (46 atoms, 144 k-points, spin-polarised): 2.0 min on 16 vCPUs (AMD EPYC)."]}}